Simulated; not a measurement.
{"layers_of": "CO", "formula": "CO", "series": "Only the coverage changes.", "face": "NiSi₂(111)", "about": "Part of a network of reactions for the thermal atomic layer deposition of NiSi2 on itself. The slab was cut from the crystal at rev-vdW-DF2's lattice (a = 5.437 Å), and is 10.9 Å thick, with its lowest 50% of atoms held and Si outermost. In rev-vdW-DF2 it had the lowest surface energy of 18 endings of 9 low-index faces that aren't polar, each in its smallest cell, at chemical potentials midway between those of the film's equilibria with its two neighbouring solids. In rev-vdW-DF2's tests of this slab with Cl, CO and an adatom, a finer k-mesh than the energies' moved an energy of adsorption by up to 0.02 eV (2.5%), a wider cell (where the site was the same) by 0.009 eV (1.1%), and more held layers by 0.01 eV (1.2%), where the percentages are of those energies' mean size.", "method": "Plane-wave PAW DFT in our DFT code. rev-vdW-DF2 made the structures and vibrations, from starts that learned potentials proposed, and r²SCAN+rVV10, optB88-vdW and RPBE are single points on those structures. optB88-vdW is close kin to rev-vdW-DF2, so their agreement shows little. RPBE has no dispersion, so it binds large fragments too weakly, to the slab and to each other. A star marks what is adsorbed. Energies are electronic, with no zero-point energy unless they say so. PET-MAD ran with D3 dispersion. The slab is Ni36Si72, with its lowest 54 atoms held, in a cell of 1.15 nm² by 27.5 Å, with a dipole correction. Its k-mesh is 2×2 shifted for structures and 3×3 shifted for energies, which are extrapolated from a Gaussian smearing of 0.2 eV. Each energy had a search for lower electronic states. rev-vdW-DF2's also tested for a magnet, and the other methods have spin only where it found one. Each layer is the lowest that was found with every copy whole and touching the slab, and with no atom of the slab over about 1.8 Å from its site. It has to repeat with the cell, so an order that doesn't fit is missed. Copies may not come within bonding distance, of about 1.25 single bonds, except by metal, Si or B atoms, or as bare P. Nothing here tests a layer against breaking up, or against a compound of the film.", "known_errors": ["Against 9 binding energies of H, O and small molecules on Ru, Rh and Ir, derived from measurements, the mean absolute error was 0.33 eV (29% of the mean size) in rev-vdW-DF2, 0.49 (43%) in r²SCAN+rVV10, 0.33 (29%) in optB88-vdW and 0.29 (25%) in RPBE. In rev-vdW-DF2, all of them were too strong. RPBE's error is mostly that of NH₃ and two alkanes, which it binds too weakly or not at all. In rev-vdW-DF2, 7 differences between them of over 0.2 eV (0.61 on average) were 25% off, and 100% had the right sign. So rev-vdW-DF2 missed our pass mark (0.2 eV and 25%, with differences under 50% off and 85% right in sign). Trends between faces are barely tested. No measured case had a halogen, a precursor or a large ligand, or was on Mo or a compound.", "Against the 7 densest layers seen in vacuum on Ru and Rh, the mean absolute error was 0.10 of a layer (17% of the mean size) in rev-vdW-DF2, 0.14 (23%) in r²SCAN+rVV10, 0.10 (17%) in optB88-vdW and 0.08 (14%) in RPBE. Ours end where one more molecule binds by under 30 kT, partly at assumed temperatures, and Cl's and Br's were 56% and 31% too dense in rev-vdW-DF2, though slow sticking may limit the measured ones. Against 2 measured falls of binding with coverage on Ru, the mean absolute error was 0.18 eV (41% of the mean size) in rev-vdW-DF2, 0.15 (34%) in r²SCAN+rVV10, 0.18 (40%) in optB88-vdW and 0.07 (16%) in RPBE. So rev-vdW-DF2 met our pass mark (20% in the layers, and 0.2 eV and 50% in the falls). No measured case was of a large ligand, or on Mo or a compound.", "For 42 random fragments and faces, a search twice as long from another seed differed by 0.010 eV a copy on average over 216 counts (4% of their mean change with coverage), and 0.24 at worst, where no atom of the slab had moved by over 0.8 Å. Where one had, it was 0.037 eV a copy on average over 69 counts (11% of their mean change with coverage), and 0.23 at worst.", "In 54 random cases with no spin in the narrower cells, VASP's r²SCAN+rVV10 gave the changes in a copy's mean energy with coverage within 0.011 eV of this program's on average (2.4% of their mean size), and 0.05 eV at worst."], "search": "At each count the learned potential PET-MAD began 80 to 96 relaxations, of ordered and random arrangements and of changes to the lowest. Another learned potential also ranked the lowest, with short anneals. DFT relaxed up to 5 of each count, and a lower one may exist.", "reaction": "CO(g) → CO*", "how_to_read": "A further copy's energy is the mean for those added since the row before. Structures have z from the clean slab's highest atom. Only the last listed copy vibrates, with everything else still, and it needn't be a typical one.", "clean_face_in_rev-vdW-DF2": {"sides_Å": [[11.53, 0.0], [-5.77, 9.99]], "repeats_of_its_smallest_cell": 9, "work_function_eV": 4.74, "highest_atoms_Å": "Si 0.06 2.19 -1.44; Si -1.87 5.52 -1.44; Si -3.79 8.85 -1.44; Si 3.90 2.19 -1.44; Si 1.98 5.52 -1.44; Si 0.06 8.85 -1.44; Si 7.75 2.19 -1.44; Si 5.82 5.52 -1.44; Si 3.90 8.85 -1.44; Ni 1.98 1.08 -0.72; Ni 0.06 4.41 -0.73; Ni -1.87 7.74 -0.72; Ni 5.82 1.08 -0.72; Ni 3.90 4.41 -0.72; Ni 1.98 7.74 -0.72; Ni 9.67 1.08 -0.72; Ni 7.75 4.41 -0.72; Ni 5.82 7.74 -0.72; Si 5.82 9.96 0.00; Si 9.67 3.30 0.00; Si 7.75 6.63 0.00; Si -1.87 9.96 0.00; Si 1.98 3.30 0.00; Si 0.06 6.63 0.00; Si 1.98 9.96 0.00; Si 5.82 3.30 0.00; Si 3.90 6.63 0.00"}, "layers": [{"copies": 1, "per_nm²": 0.9, "in_rev-vdW-DF2": {"copies_by_their_bonds": {"C to 1 Si": 1}, "bonds_to_the_slab_Å": {"C–Si": "1.85"}, "mean_bader_charge_e": -0.5, "work_function_eV": 4.73, "largest_move_of_a_slab_atom_Å": 0.04, "the_last_copy's_wavenumbers_cm-1": "33 36 295 297 348 1951", "structure_Å": "C -5.72 9.98 1.80; O -5.72 9.99 2.96"}}, {"copies": 4, "per_nm²": 3.5, "in_rev-vdW-DF2": {"copies_by_their_bonds": {"C to 1 Ni and 1 Si": 2, "C to 1 Si": 2}, "bonds_to_the_slab_Å": {"C–Ni": "2.03 to 2.05", "C–Si": "1.84 to 1.91"}, "to_the_nearest_other_copy_Å": "3.04 to 3.07", "mean_bader_charge_e": -0.6, "work_function_eV": 5.11, "largest_move_of_a_slab_atom_Å": 0.19, "the_last_copy_is_bonded": "C to 1 Si", "the_last_copy's_wavenumbers_cm-1": "45 75 279 325 363 1951", "structure_Å": "C 2.73 0.65 1.26; O 2.45 0.77 2.40; C 5.82 8.61 1.26; O 5.86 8.31 2.40; C 3.58 6.40 1.77; O 3.48 6.34 2.92; C 1.78 3.69 1.76; O 1.66 3.79 2.91"}}, {"copies": 6, "per_nm²": 5.2, "in_rev-vdW-DF2": {"copies_by_their_bonds": {"C to 1 Si": 4, "C to 1 Ni and 1 Si": 2}, "bonds_to_the_slab_Å": {"C–Ni": "2.00 to 2.02", "C–Si": "1.84 to 1.91"}, "to_the_nearest_other_copy_Å": "3.00 to 3.30", "mean_bader_charge_e": -0.58, "work_function_eV": 5.04, "largest_move_of_a_slab_atom_Å": 0.23, "the_last_copy_is_bonded": "C to 1 Si", "the_last_copy's_wavenumbers_cm-1": "42 49 297 320 365 1934", "structure_Å": "C 2.74 0.60 1.25; O 2.49 0.72 2.41; C 5.37 9.87 1.78; O 5.19 9.77 2.91; C 4.20 6.18 1.75; O 4.32 5.99 2.88; C 1.80 3.67 1.77; O 1.73 3.83 2.91; C 2.07 8.60 1.25; O 2.14 8.27 2.39; C -3.95 6.90 1.76; O -4.08 7.04 2.90"}}, {"copies": 9, "per_nm²": 7.8, "in_rev-vdW-DF2": {"copies_by_their_bonds": {"C to 1 Si": 5, "C to 1 Ni and 1 Si": 4}, "bonds_to_the_slab_Å": {"C–Ni": "1.98 to 2.02", "C–Si": "1.84 to 1.99"}, "to_the_nearest_other_copy_Å": "2.87 to 3.02", "mean_bader_charge_e": -0.58, "work_function_eV": 5.31, "largest_move_of_a_slab_atom_Å": 0.6, "the_last_copy_is_bonded": "C to 1 Si", "the_last_copy's_wavenumbers_cm-1": "37 89 273 315 363 1942", "structure_Å": "C 4.01 6.25 1.78; O 4.09 6.09 2.93; C 1.21 0.58 1.25; O 1.50 0.64 2.40; C 4.36 0.36 1.77; O 4.56 0.53 2.89; C 8.57 4.17 1.22; O 8.41 4.55 2.33; C 7.52 1.53 1.96; O 7.39 1.53 3.11; C -1.16 7.26 1.25; O -1.41 7.39 2.40; C 1.93 8.63 1.16; O 1.87 8.33 2.31; C 7.14 7.06 1.74; O 6.95 7.36 2.84; C 2.27 3.53 1.82; O 2.42 3.60 2.96"}}, {"copies": 11, "per_nm²": 9.5, "in_rev-vdW-DF2": {"copies_by_their_bonds": {"C to 1 Si": 7, "C to 1 Ni and 1 Si": 4}, "bonds_to_the_slab_Å": {"C–Ni": "1.97 to 2.00", "C–Si": "1.84 to 1.98"}, "to_the_nearest_other_copy_Å": "2.67 to 3.04", "mean_bader_charge_e": -0.56, "work_function_eV": 5.37, "largest_move_of_a_slab_atom_Å": 0.66, "the_last_copy_is_bonded": "C to 1 Si", "the_last_copy's_wavenumbers_cm-1": "71 106 259 287 340 1964", "structure_Å": "C -1.79 8.61 1.26; O -1.79 8.34 2.42; C 5.60 3.59 1.83; O 5.48 3.75 2.97; C 7.77 1.45 2.08; O 7.71 1.42 3.23; C 1.74 8.66 1.10; O 1.46 8.33 2.22; C 1.28 0.54 1.16; O 1.66 0.51 2.29; C 2.29 3.51 1.81; O 2.45 3.55 2.95; C 8.64 4.16 1.10; O 8.53 4.64 2.20; C 4.54 9.18 2.01; O 4.58 9.10 3.17; C -0.70 2.56 2.10; O -0.63 2.59 3.26; C 0.08 6.03 1.79; O -0.07 5.70 2.88; C 7.14 6.88 1.76; O 6.87 7.11 2.86"}}], "denser_layers": "With 13 copies DFT's relaxations left no such layer: two copies came within bonding distance (7 starts). So the last row is where the search ended, and a real layer may saturate before or after it.", "lower_structures": ["In rev-vdW-DF2, with 9 in the cell, a start in which two copies came within bonding distance ended 0.56 eV a cell lower, so that layer is at best metastable.", "In rev-vdW-DF2, with 11 in the cell, a start in which two copies came within bonding distance ended 0.40 eV a cell lower, so that layer is at best metastable."], "run_times": ["a search for a fragment's layers with the learned potential PET-MAD (144 atoms): 4,482 s on 16 vCPUs (AMD EPYC).", "anneals by molecular dynamics, and relaxations with a learned potential, and not DFT, 8 runs (110 to 138 atoms): 93 to 204 s each on one shared H100.", "relaxations with a learned potential, and not DFT, 8 runs (110 to 138 atoms): 1 to 3 s each on one shared H100.", "rev-vdW-DF2 relaxation of a slab in our DFT code, 35 runs (108 to 138 atoms): 33 to 756 s each on 16 vCPUs (AMD EPYC).", "rev-vdW-DF2 single point on a slab in our DFT code, with a search for lower electronic states, 7 runs (108 to 130 atoms): 26 to 519 s each on 16 vCPUs (AMD EPYC).", "r²SCAN+rVV10 single point on a slab in our DFT code, with a search for lower electronic states, 6 runs (108 to 130 atoms): 128 to 286 s each on 16 vCPUs (AMD EPYC).", "optB88-vdW single point on a slab in our DFT code, with a search for lower electronic states, 6 runs (108 to 130 atoms): 47 to 103 s each on 16 vCPUs (AMD EPYC).", "RPBE single point on a slab in our DFT code, with a search for lower electronic states, 6 runs (108 to 130 atoms): 45 to 193 s each on 16 vCPUs (AMD EPYC, Intel Xeon).", "rev-vdW-DF2 force constants of an adsorbate by finite differences in our DFT code, 5 runs (110 to 130 atoms): 293 to 323 s each on 16 vCPUs (AMD EPYC)."]}